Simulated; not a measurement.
{"formula": "HgBeS2", "space_group": "Pmn2_1", "property": "piezoelectric response", "method": {"name": "r²SCAN, from the Berry phases and stresses of strained cells, the Born charges and the vibrations at Γ, at 0 K", "program": "dft", "known_error": "In our tests of r²SCAN on three crystals like wurtzite, d₃₃ was 2 to 20% from the measured one, and a soft crystal's coefficients, or those whose electrons' and atoms' parts largely cancel, can be much further off."}, "notes": ["The coefficients are the independent ones of one domain, in Voigt's notation, with x along a and y in the plane of a and b. e is for a held strain, and d for a free crystal. Both change sign in the inverted crystal.", "The values leave out spin–orbit coupling.", "The remaining notes are on the crystal's structure and ground state.", "The gap in r²SCAN is typically 20 to 30% too narrow, by our tests."], "structure": {"cell": {"a": 3.707, "b": 7.731, "c": 5.376}, "sites": [["Hg", "2a", 0, 0.1528, 0], ["Be", "2a", 0, 0.6089, 0.0094], ["S", "2a", 0, 0.4153, 0.7267], ["S", "2a", 0, 0.8467, 0.8293]], "relaxed_in": "r²SCAN", "starting_structure": "a calculated one from the Alexandria database"}, "values": {"largest_longitudinal_e_C_per_m2": 0.34, "largest_longitudinal_d_pC_per_N": 4.6, "largest_shear_d_pC_per_N": 11.4, "size_of_hydrostatic_d_pC_per_N": 2.2, "largest_longitudinal_g_mV_m_per_N": 39.9, "largest_thickness_coupling_k2_percent": 0.7, "largest_shear_thickness_coupling_k2_percent": 4.6, "largest_clamped_film_e31f_C_per_m2": 0.49, "largest_harvesting_figure_GPa": 2.2, "e_C_per_m2": {"e15": 0.08, "e24": -0.47, "e31": 0.27, "e32": 0.03, "e33": 0.06}, "d_pC_per_N": {"d15": 1.9, "d24": -11.4, "d31": 3.1, "d32": -0.1, "d33": -0.9}, "elastic_constants_GPa": {"C11": 102, "C12": 31.5, "C13": 49.6, "C22": 156, "C23": 65.1, "C33": 105, "C44": 41.2, "C55": 43.9, "C66": 18.5}}, "ground_state": {"method": "r²SCAN", "program": "dft", "energy_above_hull_meV_per_atom": 84, "magnetic_order": "none"}, "notes_on_the_results": {"notes": ["The longitudinal e is largest in size along (x, y, z) = (0.00, 0.83, 0.56), at −0.34 C/m². Of that, +0.80 comes from the electrons with the atoms held, and −1.14 from the atoms' shifts.", "A plate's most nearly longitudinal thickness vibration has a coupling k² of up to 0.7%, with the plate's normal along (x, y, z) = (0.00, 0.81, 0.59). Along it, the static permittivity with the cell held is 12.6, and the stiffness against stretching is 146 GPa. A shear thickness vibration's k² is up to 4.6%, with the normal along b. Its motion is along (x, y, z) = (0.00, 0.00, 1.00), with an e of 0.47 C/m² in size and a stiffness at zero field of 41.2 GPa. The static permittivity along that normal is 12.6.", "In a film that its substrate holds in the plane, the transverse coefficient e₃₁,f, which is the charge on its faces for a stretch in the plane, is up to 0.49 C/m² in size, with the film's normal along (x, y, z) = (0.00, 0.75, 0.66). With that normal, e₃₁,f is +0.49 C/m² for a stretch along (x, y, z) = (0.00, −0.66, 0.75), against +0.29 for one across that. Of the +0.49, −0.67 comes from the electrons with the atoms held, and +1.16 from the atoms' shifts, to which the vibration at 153 cm⁻¹ (64% S and 27% Hg, by kinetic energy) gives +0.64. The harvesting figure e₃₁,f²/ε is up to 2.2 GPa, with the normal along (x, y, z) = (0.00, 0.75, 0.66), where the film's relative permittivity is 12.7.", "In size, the largest longitudinal d is 4.6 pC/N, along (x, y, z) = (0.00, 0.80, 0.60). The largest voltage coefficient g of a plate with electrodes on its faces, which is d over the free crystal's permittivity, both along its normal, is 39.9 mV m/N, along (x, y, z) = (0.00, 0.80, 0.61). The largest shear coefficient of any cut is 11.4 pC/N in size, with the field along b, and the shear in a plane that contains the field. The hydrostatic coefficient, which is the polarisation that an equal pressure on all sides gives, is 2.2 pC/N in size. For a field along the polar axis, in whichever sense gives the larger result, the least of the three principal strain coefficients is −0.9 pC/N."]}, "run_times": {"this_property": ["r²SCAN DFPT Γ-point phonons, permittivity and Born charges with their ground state (8 atoms, 140 k-points, further k-points of its own for the field's response): 49 s on 16 vCPUs (Intel Xeon).", "r²SCAN single point with Berry-phase polarisation, 7 runs (8 atoms, 270 k-points): 32 to 43 s each on 4 vCPUs (Intel Xeon), summing to 4.6 min.", "Together these used 31 vCPU-minutes."]}}